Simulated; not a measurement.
{"formula": "Y3Co7B2", "space_group": "R-3m", "property": "electric field gradients and quadrupole couplings", "method": {"name": "r²SCAN", "program": "dft", "known_error": "In our tests on 74 crystals, none a known magnet or with a U, 83 quadrupole couplings lay typically 10% from the measured ones, but small ones can be far off, and in four salts with nearly degenerate d orbitals Fe's Mössbauer splittings were mostly 1.6 to 3 times too large."}, "notes": ["The gradients are for atoms at rest. Vzz is the tensor's principal value of largest size. A coupling is the size of eQVzz/h, for the isotope's tabulated quadrupole moment Q (Stone, IAEA, INDC(NDS)-0833, 2021). A site's number counts its element's sites in the structure's order.", "The gradients are those of the magnetic state, whose order, uneven filling of the orbitals or slight distortion can give a site a gradient or an asymmetry that the structure's symmetry forbids. Where it makes a site's atoms differ, the largest is given. An NQR line leaves out the hyperfine field of that order, which would split it.", "The remaining notes are on the crystal's structure and ground state.", "r²SCAN puts the magnetic metals Cr, Fe and Co too low in energy beside many of their compounds, so one that has been made can seem unstable, most of all where that element is among its competing phases.", "r²SCAN can give a metal moments that are too large, or that the real one lacks, and can choose the wrong order."], "caution": "Some of these results are doubtful; see the notes after them.", "structure": {"cell": {"a": 5.076, "c": 21.321}, "sites": [["Y", "3a", 0, 0, 0], ["Y", "6c", 0, 0, 0.1451], ["Co", "3b", 0, 0, 0.5], ["Co", "18h", 0.1641, 0.8359, 0.4019], ["B", "6c", 0, 0, 0.33]], "relaxed_in": "r²SCAN", "starting_structure": "a calculated one from the Alexandria database"}, "values": {"sites": {"Y1": {"Vzz_1e21_V_per_m2": 10.8, "asymmetry": 0.0}, "Y2": {"Vzz_1e21_V_per_m2": -1.68, "asymmetry": 0.0}, "Co1": {"Vzz_1e21_V_per_m2": -5.39, "asymmetry": 0.0, "isotope": "59Co", "quadrupole_coupling_size_MHz": 54.8, "highest_NQR_line_MHz": 11.7}, "Co2": {"Vzz_1e21_V_per_m2": -2.31, "asymmetry": 0.85, "isotope": "59Co", "quadrupole_coupling_size_MHz": 23.5, "highest_NQR_line_MHz": 4.64}, "B": {"Vzz_1e21_V_per_m2": -0.36, "asymmetry": 0.0, "Vzz_axis": "along c", "isotope": "11B", "quadrupole_coupling_size_MHz": 0.355, "highest_NQR_line_MHz": 0.177}}}, "ground_state": {"method": "r²SCAN", "program": "dft", "energy_above_hull_meV_per_atom": 76, "magnetic_order": "antiferromagnetic"}, "notes_on_the_results": {"notes": ["By Löwdin's projections, B's p orbital along the axis of Vzz holds 0.99 electrons, and the two across it 0.93 each on average. These counts move charge from anions to cations, so they compare only between sites with like neighbours, and to about 0.03 electron. In our tests an imbalance of under 0.2 electron followed the gradient poorly.", "At Y1, Y2, Co1 and Co2, a coarser mesh of k-points may change the gradient by up to a quarter, or by 0.04 × 10²¹ V/m² where it is small.", "Where the asymmetry is near 1, Vzz's sign and axis say little."]}, "run_times": {"this_property": ["r²SCAN single point with electric field gradients, 2 runs (24 atoms, spin-polarised): 50 s (392 k-points) and 2.1 min (722 k-points) on 16 vCPUs (Intel Xeon).", "r²SCAN single point (24 atoms, 392 k-points, spin-polarised): 69 s on 16 vCPUs (Intel Xeon).", "Together these used 66 vCPU-minutes."]}}